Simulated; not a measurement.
{"formula": "ErNi4B", "space_group": "P6/mmm", "property": "phonon-limited electrical resistivity", "method": {"name": "Harmonic phonons and their coupling to the electrons by linear response in r²SCAN, without spin–orbit coupling, and then the Boltzmann equation, whose result our own script scales to the converged plasma energy", "program": "our DFT code", "known_error": "In our tests it gave 0.35 to 1.6 times the measured resistivities of 37 compounds, and typically 0.85 times, but no crystal in those tests has 4f moments."}, "notes": ["The mesh of phonons stands for a supercell 14 Å wide. The electrons' smearing of 0.4 eV, with which the phonons were calculated, can hide a weak charge-density wave. For the sums over the Fermi surface, the phonons and their coupling were interpolated onto a much denser mesh.", "The resistivity that is given without an axis is the inverse of the conductivity's mean over directions, the mean free path is a mean too, and the plasma energy a root mean square.", "The 4f moments of Er, which would scatter the carriers too, are left out.", "In our tests on 20 superconductors, λ in r²SCAN was typically 1.5 times the value inferred from experiment.", "The remaining notes are on the crystal's structure and ground state.", "Er is calculated as trivalent, with its 4f electrons held in the core, so their moment and levels are left out. Its PAW file is pslibrary's, regenerated with an added f projector that was set by agreement with VASP."], "caution": "Some of these results are doubtful; see the notes after them.", "values": {"resistivity_300K_microohm_cm": 18, "resistivity_by_axis_300K_microohm_cm": {"a": 29, "c": 10}, "resistivity_rise_300K_percent_per_K": 0.38, "resistivity_77K_microohm_cm": 2.8, "resistivity_of_8nm_wire_along_best_of_three_axes_300K_microohm_cm": 16, "current_weighted_mean_free_path_300K_nm": 9.2, "drude_lifetime_300K_fs": 19, "electronic_thermal_conductivity_by_wiedemann_franz_300K_W_per_m_K": 40, "plasma_energy_eV": 3.7, "plasma_energy_by_axis_eV": {"a": 3.0, "c": 4.9}, "root_mean_square_fermi_speed_1e6_m_per_s": 0.42, "states_of_both_spins_at_fermi_level_per_eV_per_atom": 0.36, "electron_phonon_coupling_lambda": 0.24, "transport_electron_phonon_coupling": 0.23, "phonon_energy_below_which_half_of_the_transport_coupling_lies_meV": 16, "phonon_energy_below_which_half_of_the_resistivity_at_77K_lies_meV": 13}, "structure": {"cell": {"a": 4.905, "c": 6.877}, "sites": [["Er", "1a", 0, 0, 0], ["Er", "1b", 0, 0, 0.5], ["Ni", "2c", "1/3", "2/3", 0], ["Ni", "6i", 0.5, 0, 0.2911], ["B", "2d", "1/3", "2/3", 0.5]], "relaxed_in": "r²SCAN", "starting_structure": "a calculated one from the Materials Project"}, "ground_state": {"method": "r²SCAN", "program": "our DFT code", "energy_above_hull_meV_per_atom": 0, "magnetic_order_without_4f_moments": "none"}, "notes_on_the_results": {"notes": ["In μΩ cm, the resistivity is 1207 times the transport coupling, λ_tr, over the square of the plasma energy in eV, times 0.93 for how fully 300 K excites the phonons, and times 0.97 for the rest: the current favours the states that scatter least, and the bands change within kT of the Fermi level. The rise with temperature and the value at 77 K are by Ziman's formula, which at 77 K lay 10 to 80% above the full Boltzmann equation in our tests.", "The wire is a square one along c, the best of three directions at right angles, whose walls scatter every electron diffusely. Wires in other directions may differ: in our two tests on cubic metals, they gave up to 7% more in NiAl, and about twice as much in ReO₃.", "The mean free path isn't scaled to the converged plasma energy, and its convergence with the mesh for the Fermi surface wasn't checked. With an eighth of the points on the mesh for the Fermi surface, the resistivity comes out 2% lower, and changes by up to 2% along single directions, and the wire's differs by 2%. The full mesh's density of states is within 3% of the converged one. The phonons' own mesh wasn't refined. At q = (0.5, 0, 0) and q = (0.5, 0, 0.5) in the reciprocal axes of the cell that is given, where a distortion would double the primitive cell, the phonons are merely interpolated, so an instability there could be missed."]}, "run_times": {"this_property": ["Our DFT code, r²SCAN single point, 2 runs (12 atoms): 9 s (100 k-points) and 21 s (700 k-points) on 4 vCPUs (AMD EPYC).", "Our DFT code, r²SCAN relaxation (12 atoms, 384 k-points, 4 steps): 7 s on 16 vCPUs (AMD EPYC).", "Our DFT code, r²SCAN DFPT electron–phonon coupling with its ground state, Boltzmann resistivity and Eliashberg equations (12 atoms, 144 k-points, 18-point q-mesh, 3,888-point fine k- and q-mesh): 15 min on 60 vCPUs (Intel Xeon).", "Together these used 15 vCPU-hours."]}}